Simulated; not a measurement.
{"formula": "La3SbO7", "space_group": "P-1", "property": "effective masses", "method": {"name": "r²SCAN without spin–orbit coupling or phonons, as the bare bands' conductivity masses, averaged over each edge's carriers at 300 K", "program": "The DFT code and BoltzTraP2 26.3.1", "known_error": "We have no test on bands as narrow as its holes', whose masses depend strongly on the functional, and whose real carriers often hop as small polarons, while in our tests the electrons' masses of 12 semiconductors were 8% off HSE06's."}, "notes": ["A carrier's mass is the harmonic mean over directions.", "The distance to the next band is the least at one k-point, among the states within 0.1 eV of the edge.", "Coordinates of k are in the reciprocal axes of the conventional cell.", "The remaining notes are on the crystal's structure and ground state.", "The gap in r²SCAN is typically 20 to 30% too narrow, by our tests."], "caution": "Some of these results are doubtful; see the notes after them.", "structure": {"cell": {"a": 6.716, "b": 6.735, "c": 7.866, "alpha": 73.1, "beta": 89.93, "gamma": 82.54}, "sites": [["La", "2i", 0.2527, 0.484, 0.3815], ["La", "2i", 0.2583, 0.4741, 0.8801], ["La", "2i", 0.4622, 0.9958, 0.2522], ["Sb", "1a", 0, 0, 0], ["Sb", "1b", 0, 0, 0.5], ["O", "2i", 0.0738, 0.6861, 0.602], ["O", "2i", 0.0756, 0.6904, 0.0525], ["O", "2i", 0.0799, 0.9506, 0.263], ["O", "2i", 0.2775, 0.0616, 0.5136], ["O", "2i", 0.2793, 0.0614, 0.9566], ["O", "2i", 0.4346, 0.3594, 0.1646], ["O", "2i", 0.4469, 0.3659, 0.6551]], "relaxed_in": "r²SCAN", "starting_structure": "a guess, made by putting other elements into another crystal's structure, and relaxing or resizing it with learned potentials"}, "values": {"electron_mass_mₑ": 1.1, "electron_masses_by_direction_mₑ": {"at 4° from c": 0.71, "at 4° from a": 0.97, "at 5° from the normal to the ac plane": 2.5}, "electron_density_of_states_mass_mₑ": 1.0, "effective_density_of_conduction_states_at_300_K_per_cm3": 2.7e+19, "conduction_bottom_at": "Γ", "distance_to_the_next_conduction_band_eV": 0.77, "hole_mass_mₑ": 4.6, "hole_masses_by_direction_mₑ": {"at 2° from the normal to the ac plane": 2.7, "at 9° from c": 6.4, "at 9° from a": 8.3}, "hole_density_of_states_mass_mₑ": 5.7, "effective_density_of_valence_states_at_300_K_per_cm3": 3.4e+20, "valence_top_at": "zone-boundary point k = (0.5, 0, 0)", "distance_to_the_next_valence_band_eV": 0.01}, "ground_state": {"method": "r²SCAN", "program": "dft", "energy_above_hull_meV_per_atom": 16, "magnetic_order": "none"}, "notes_on_the_results": {"notes": ["A check of the slopes at some points suggests that the interpolation makes the holes about 8% too heavy.", "The remaining notes are on the crystal's structure and ground state.", "The crystal lies 16 meV per atom above another structure of this formula, one from the Materials Project in space group Cmcm."]}, "run_times": {"this_property": ["r²SCAN single point with band energies, 5 runs (22 atoms, 36 k-points): from 20 s (bands at 86 k-points) to 34 s (bands at 320 k-points) on 16 vCPUs (AMD EPYC), summing to 2.4 min.", "BoltzTraP2, band interpolation and Boltzmann transport (22 atoms, 8 bands, 616 irreducible k-points): 12 s on 4 vCPUs (AMD EPYC).", "Together these used 38 vCPU-minutes."]}}